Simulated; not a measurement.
{"formula": "ScRuP", "space_group": "Pnma", "property": "orbital make-up of the electronic states", "method": {"name": "r²SCAN, with Löwdin's projections of the states", "program": "our DFT code", "known_error": "In our tests on 61 crystals, our DFT code and VASP agreed within 0.05 eV on a centre and 1 point on a share nine times in ten, but another choice of orbitals often changes a share by 10 to 60% of itself, and typically moves a centre by 0.1 eV, or by 0.3 for an early metal's d and 0.7 for a metal's p."}, "notes": ["Our DFT code projects the states on free atoms' orbitals, made orthogonal by Löwdin's method, and our own script averages over energy, so counts and shares are approximate.", "A shell's centre is the mean energy of the middle 80% of its filled states, over all its element's atoms, and its marks are the means around their 10% and 90% points. Its count includes its share of the bonds, so a formally empty shell has one too.", "Energies are from the Fermi level, and states are counted down to −12 eV, or −17 for Sc 3d and P 3p. A shell may have gaps between its marks, so its centre is a mean and needn't be a level. Weight in a distant band can pull a mark far out, and the centre too.", "Densities of states are of both spins, and are converged to about 5%, except beside narrow peaks and in dips. Those at the Fermi level are averaged over about 0.1 eV, so beside a steep edge they take in its tail.", "The rest of the states lies in shells that aren't named, such as most elements' outer s, or in no orbital, as between the atoms. Most metals' empty p shells aren't projected on, so their neighbours' counts and shares take in part of that weight.", "The d shell of Sc is wide enough to take in part of the neighbours' states, so its weight in the filled states and at the Fermi level can be too high."], "structure": {"cell": {"a": 6.358, "b": 3.913, "c": 7.255}, "sites": [["Sc", "4c", 0.0192, 0.25, 0.1826], ["Ru", "4c", 0.1532, 0.25, 0.5617], ["P", "4c", 0.2831, 0.25, 0.8779]], "relaxed_in": "r²SCAN", "starting_structure": "a calculated one from the Open Quantum Materials Database"}, "values": {"filled_shells": {"Sc 3d": {"electrons_per_atom": 1.9, "centre_eV": -2.34, "lower_mark_eV": -7.1, "upper_mark_eV": -0.4}, "Ru 4d": {"electrons_per_atom": 7.5, "centre_eV": -2.7, "lower_mark_eV": -5.5, "upper_mark_eV": -0.8}, "P 3p": {"electrons_per_atom": 3.6, "centre_eV": -4.69, "lower_mark_eV": -6.2, "upper_mark_eV": -1.6}}, "states_at_the_fermi_level_per_eV_per_atom": 0.33, "mean_states_per_eV_per_atom_in_ranges_from_the_fermi_level": {"−1.5 to 0 eV": 0.79, "−0.3 to 0 eV": 0.4, "0 to 0.3 eV": 0.32, "0 to 1.5 eV": 0.45}, "shares_at_the_fermi_level_percent": {"Ru 4d": 42, "Sc 3d": 38, "P 3p": 13, "the rest": 7}, "states_at_the_fermi_level_per_eV_per_atom_of_its_element": {"Sc 3d": 0.38, "Ru 4d": 0.42, "P 3p": 0.13}}, "ground_state": {"method": "r²SCAN", "program": "our DFT code", "energy_above_hull_meV_per_atom": 57, "magnetic_order": "none"}, "notes_on_the_results": {"notes": ["Within 1.5 eV of the Fermi level the density of states, per eV and atom and averaged over about 0.1 eV, is highest (1.45) at −0.95 eV. It stays above half of that from −1.43 to −0.68 eV. Within 1.5 eV of the Fermi level it is lowest (0.12) at the upper end of that range.", "The remaining notes are on the crystal's structure and ground state.", "The crystal lies 57 meV per atom above another structure of this formula, one from the Materials Project in space group P-62m."]}, "run_times": {"this_property": ["Our DFT code, r²SCAN single point with density of states (12 atoms, 270 k-points, 1,683-point k-mesh for the density of states): 36 s on 16 vCPUs (Intel Xeon)."]}}